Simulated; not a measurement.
{"formula": "CoPt2", "space_group": "I4_1/amd", "property": "relaxed structure and formation energy", "method": {"name": "r²SCAN", "program": "our DFT code", "known_error": "On magnetic metals in our tests, it missed measured formation enthalpies by 0.08 eV per atom and volumes by 2% on average. Its competing phases and elements may have used one too. Put on one zero, their energies agreed within 0.13 meV per atom in nine of ten, but about one magnetic run in fifty ended in another state."}, "notes": ["A learned potential took the relaxation's first steps, and DFT finished it. No distortion of lower symmetry was looked for, except any that an order of spins or orbitals brings, so the crystal may be unstable against one.", "The values with spin–orbit coupling rest on a further run, with no atom moved and the spins started along c. All the others leave it out. In our tests on six compounds, our DFT code and VASP differed by 0.01 eV per atom on average in the coupling's effect on the formation energy.", "The hull is built from a list of measured and predicted phases of these elements, in the same method. Most of those were relaxed by a learned potential and then loosely by DFT, which in a few left the potential's cell as it was.", "In our tests the cohesive energies of 22 transition metals missed by 0.4 eV per atom on average, and a compound carries its elements' errors in proportion.", "The states at the Fermi level are averaged over about 0.1 eV.", "A label such as Pt1 counts that element's sites, in the structure's order.", "The formation energy is relative to ferromagnetic fcc Co (lower in r²SCAN than its usual form) and fcc Pt.", "r²SCAN puts the magnetic metals Cr, Fe and Co too low in energy beside many of their compounds, so one that has been made can seem unstable, most of all where that element is among its competing phases. In our tests, the formation energies of CoSb, Co₂P, Zr₂Co, HfCo₂, FeGe, FeSi and Cr₃Si lay about 0.1 to 0.2 eV per atom above measured ones, but those of Pt's alloys with Cr or Fe (CrPt₃, FePt, FePt₃ and Fe₃Pt) lay about as far below.", "r²SCAN can give a metal moments that are too large, or that the real one lacks, and can choose the wrong order."], "structure": {"origin_choice": 2, "cell": {"a": 3.849, "c": 22.967}, "sites": [["Co", "8e", 0, 0.25, 0.2897], ["Pt", "8e", 0, 0.25, 0.1233], ["Pt", "8e", 0, 0.25, 0.79]], "relaxed_in": "r²SCAN", "before_relaxation": {"source": "a calculated one, made by putting other elements into a structure from the Materials Project or the Crystallography Open Database and relaxing it with the learned potential PET-OMat", "space_group": "I4_1/amd", "origin_choice": 2, "cell": {"a": 3.852, "c": 23.077}, "sites": [["Co", "8e", 0, 0.25, 0.2881], ["Pt", "8e", 0, 0.25, 0.124], ["Pt", "8e", 0, 0.25, 0.7899]]}}, "values": {"formation_energy_eV_per_atom": -0.128, "energy_above_hull_meV_per_atom": 24, "cohesive_energy_eV_per_atom": 5.49, "band_gap_eV": 0.0, "states_at_fermi_level_per_eV_per_atom": 0.8, "unenhanced_sommerfeld_coefficient_mJ_per_K2_per_mol_of_atoms": 1.9, "density_g_per_cm3": 17.53, "volume_Å3_per_atom": 14.18, "magnetic_order": "ferromagnetic", "kind_of_order_is_decided_in_this_method": true, "net_moment_μB_per_formula_unit": 2.81, "formation_energy_with_spin_orbit_eV_per_atom": -0.108, "band_gap_with_spin_orbit_eV": 0.0, "states_at_fermi_level_with_spin_orbit_per_eV_per_atom": 0.93, "dimensions_of_bonding": 3, "is_polar": false, "nearest_neighbours_Å": {"Co–Co": 2.65, "Co–Pt": 2.66, "Pt–Pt": 2.66}, "neighbours": {"Co": "2 Co at 2.65 Å and 10 Pt (2 at 2.66, 6 at 2.72 and 2 at 2.77 Å) [cuboctahedron]", "Pt1": "8 Pt (2 at 2.71, 4 at 2.72 and 2 at 2.77 Å) and 4 Co (2 at 2.72 and 2 at 2.77 Å) [cuboctahedron]", "Pt2": "6 Co (2 at 2.66 and 4 at 2.72 Å) and 6 Pt (2 at 2.66, 2 at 2.71 and 2 at 2.77 Å) [cuboctahedron]"}, "lowest_mixture_of_other_formulas": [{"formula": "Co3Pt5", "space_group": "P4/mmm", "share_of_atoms": 0.727, "formation_energy_eV_per_atom": -0.149, "structure_is_from": "Alexandria"}, {"formula": "Co2Pt7", "space_group": "Fmmm", "share_of_atoms": 0.273, "formation_energy_eV_per_atom": -0.123, "structure_is_by_analogy": true}], "energy_above_that_mixture_meV_per_atom": 13}, "notes_on_the_results": {"notes": ["The crystal lies 24 meV per atom above another structure of this formula, one from Alexandria in space group I4/mmm. That structure has a formation energy of −0.152 eV per atom and 14.0 Å³ per atom, and is listed with 3 atoms in its primitive cell. On its own mesh of k-points, that structure's gap is zero in r²SCAN."]}, "run_times": {"relaxation_and_ground_state": ["The learned potential PET-OMat, first guess at the structure, which DFT may not use (12 atoms): 7 s on 4 vCPUs (Intel Xeon).", "Our DFT code, r²SCAN single point, 10 runs (12 atoms): from 7 s (49 k-points, spin-polarised) to 2.0 min (800 k-points, spin-polarised) on 4 vCPUs, summing to 7.2 min.", "Our DFT code, r²SCAN single point, 4 runs (spin-polarised): from 10 s (12 atoms, 256 k-points, light settings) to 98 s (24 atoms, 128 k-points, light settings) on 16 vCPUs, summing to 3.7 min.", "Our DFT code, r²SCAN single point, 3 runs (24 atoms, spin-polarised, light settings): from 4 s (196 k-points) to 5 s (128 k-points) on one H100 GPU, summing to 13 s.", "Our DFT code, r²SCAN relaxation (12 atoms, 256 k-points, spin-polarised, 7 steps): 16 s on 16 vCPUs (AMD EPYC 9R45).", "Our DFT code, r²SCAN relaxation, 2 runs (spin-polarised): 4 s (12 atoms, 675 k-points, 4 steps) and 5 s (24 atoms, 144 k-points, 5 steps) on one H100 GPU.", "Our DFT code, r²SCAN relaxation, 3 runs (12 atoms, spin-polarised): from 39 s (256 k-points, 2 steps) to 2.6 min (800 k-points, 4 steps) on 4 vCPUs, summing to 4.2 min.", "Our DFT code, r²SCAN single point (12 atoms, 256 k-points, spin-polarised, light settings): 2.0 min on 4 vCPUs (Intel Xeon Platinum 8488C).", "Our DFT code, r²SCAN single point with band energies (12 atoms, 800 k-points, bands at 119 k-points, spin-polarised): 55 s on 4 vCPUs (AMD EPYC 9R45).", "Our DFT code, r²SCAN single point with density of states (12 atoms, 144 k-points, 1,152-point k-mesh for the density of states, spin-polarised): 12 s on 16 vCPUs (AMD EPYC).", "Our DFT code, r²SCAN+SOC single point with density of states (12 atoms, 144 k-points, 1,152-point k-mesh for the density of states): 16 min on 4 vCPUs (Intel Xeon 6975P-C).", "Together these used 3.1 vCPU-hours and 22 s of an H100."]}}